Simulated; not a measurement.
{"formula": "C11H14N4O5", "space_group": "P-1", "property": "orbital make-up of the electronic states", "method": {"name": "r²SCAN+rVV10, with Löwdin's projections of the states", "program": "our DFT code", "known_error": "In our tests on 61 crystals, our DFT code and VASP agreed within 0.05 eV on a centre and 1 point on a share nine times in ten, but another choice of orbitals often changes a share by 10 to 60% of itself, and typically moves a centre by 0.1 eV, or by 0.3 for an early metal's d and 0.7 for a metal's p."}, "notes": ["Our DFT code projects the states on free atoms' orbitals, made orthogonal by Löwdin's method, and our own script averages over energy, so counts and shares are approximate.", "A shell's centre is the mean energy of the middle 80% of its filled states, over all its element's atoms, and its marks are the means around their 10% and 90% points. Its count includes its share of the bonds, so a formally empty shell has one too.", "Energies are from the valence-band top, and states are counted down to −12 eV. A shell may have gaps between its marks, so its centre is a mean and needn't be a level. Weight in a distant band can pull a mark far out, and the centre too.", "The shares of the highest filled and the lowest empty state are means over any states that are degenerate with them. Those within 0.3 eV can differ, since a flatter band nearby can outweigh that state.", "The rest of the states lies in shells that aren't named, such as most elements' outer s, or in no orbital, as between the atoms.", "The remaining notes are on the crystal's structure and ground state.", "In a crystal of molecules, the gap in r²SCAN+rVV10 was typically 35 to 45% narrower than by G₀W₀ in our tests."], "caution": "Some of these results are doubtful; see the notes after them.", "structure": {"cell": {"a": 8.016, "b": 8.234, "c": 10.452, "alpha": 103.13, "beta": 88.82, "gamma": 120.71}, "sites": [["C", "2i", 0.0669, 0.3392, 0.4007], ["C", "2i", 0.0682, 0.8286, 0.43], ["C", "2i", 0.1091, 0.7082, 0.6541], ["C", "2i", 0.1357, 0.6737, 0.7844], ["C", "2i", 0.1829, 0.0066, 0.8815], ["C", "2i", 0.1969, 0.8539, 0.8951], ["C", "2i", 0.2234, 0.3301, 0.9581], ["C", "2i", 0.2842, 0.3325, 0.5562], ["C", "2i", 0.2764, 0.8662, 0.0216], ["C", "2i", 0.2787, 0.8191, 0.5921], ["C", "2i", 0.3209, 0.1918, 0.1032], ["H", "2i", 0.001, 0.549, 0.8025], ["H", "2i", 0.1156, 0.2729, 0.873], ["H", "2i", 0.2003, 0.4211, 0.3581], ["H", "2i", 0.125, 0.0092, 0.7897], ["H", "2i", 0.1793, 0.3928, 0.0449], ["H", "2i", 0.2694, 0.2486, 0.6266], ["H", "2i", 0.2484, 0.636, 0.7851], ["H", "2i", 0.3744, 0.4876, 0.6047], ["H", "2i", 0.363, 0.9561, 0.4387], ["H", "2i", 0.3632, 0.4437, 0.9375], ["H", "2i", 0.3509, 0.2931, 0.4724], ["H", "2i", 0.3963, 0.0556, 0.208], ["H", "2i", 0.4027, 0.7431, 0.1983], ["H", "2i", 0.4344, 0.5903, 0.2343], ["O", "2i", 0.055, 0.8898, 0.3364], ["O", "2i", 0.2976, 0.7378, 0.0465], ["O", "2i", 0.3791, 0.3393, 0.1942], ["O", "2i", 0.4568, 0.7203, 0.2703], ["O", "2i", 0.4482, 0.8694, 0.6306], ["N", "2i", 0.0904, 0.2851, 0.5095], ["N", "2i", 0.239, 0.1697, 0.9814], ["N", "2i", 0.2443, 0.8692, 0.4832], ["N", "2i", 0.3325, 0.0368, 0.1175]], "relaxed_in": "r²SCAN+rVV10", "starting_structure": "a measured one from the Crystallography Open Database"}, "values": {"filled_shells": {"C 2p": {"electrons_per_atom": 2.5, "centre_eV": -5.44, "lower_mark_eV": -9.3, "upper_mark_eV": -1.9}, "H 1s": {"electrons_per_atom": 0.6, "centre_eV": -5.63, "lower_mark_eV": -9.0, "upper_mark_eV": -3.0}, "O 2p": {"electrons_per_atom": 4.7, "centre_eV": -3.11, "lower_mark_eV": -6.8, "upper_mark_eV": -0.9}, "N 2p": {"electrons_per_atom": 3.3, "centre_eV": -5.56, "lower_mark_eV": -10.2, "upper_mark_eV": -1.0}}, "shares_within_0.3_eV_of_the_valence_band_top_percent": {"C 2p": 44, "O 2p": 25, "N 2p": 23, "H 1s": 6, "the rest": 2}, "shares_within_0.3_eV_of_the_conduction_band_bottom_percent": {"C 2p": 65, "N 2p": 16, "O 2p": 12, "H 1s": 2, "the rest": 6}, "shares_of_the_highest_filled_state_percent": {"C 2p": 40, "N 2p": 27, "O 2p": 26, "H 1s": 5, "the rest": 2}, "shares_of_the_lowest_empty_state_percent": {"C 2p": 63, "N 2p": 18, "O 2p": 11, "H 1s": 2, "the rest": 6}}, "ground_state": {"method": "r²SCAN+rVV10", "program": "our DFT code", "energy_above_hull_meV_per_atom": 147, "magnetic_order": "none"}, "notes_on_the_results": {"notes": ["What a shell has below the lowest energy that is counted, as in the 2s bands of N, O and F, is left out, so its count can be short. That limit may run through a band here, so the marks and centres of N 2p may depend on it.", "The remaining notes are on the crystal's structure and ground state.", "The crystal's relaxation moved far from the starting structure.", "Its volume ends 8% smaller than in the measured structure from which it began. The calculation leaves out thermal and zero-point expansion."]}, "run_times": {"this_property": ["Our DFT code, r²SCAN+rVV10 single point with density of states (68 atoms, 48 k-points, 384-point k-mesh for the density of states): 7.1 min on 16 vCPUs (Intel Xeon)."]}}